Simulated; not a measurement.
{"formula": "Y3Pd4Zn2", "space_group": "C2/m", "property": "electric field gradients and quadrupole couplings", "method": {"name": "r²SCAN", "program": "our DFT code", "known_error": "In our tests on 74 crystals, 83 quadrupole couplings of various elements lay typically 10% from the measured ones, and within 25% four times in five, though small ones can be far off."}, "notes": ["The gradients are for atoms at rest. Vzz is the tensor's principal value of largest size. A coupling is the size of eQVzz/h, for the isotope's tabulated quadrupole moment Q (Stone, IAEA, INDC(NDS)-0833, 2021). A site's number counts its element's sites in the structure's order."], "caution": "Some of these results are doubtful; see the notes after them.", "values": {"sites": {"Y1": {"Vzz_1e21_V_per_m2": -3.16, "asymmetry": 0.82}, "Y2": {"Vzz_1e21_V_per_m2": 3.1, "asymmetry": 0.4}, "Pd1": {"Vzz_1e21_V_per_m2": -6.79, "asymmetry": 0.7, "isotope": "105Pd", "quadrupole_coupling_size_MHz": 108, "highest_NQR_line_MHz": 30.2}, "Pd2": {"Vzz_1e21_V_per_m2": 10.5, "asymmetry": 0.69, "isotope": "105Pd", "quadrupole_coupling_size_MHz": 168, "highest_NQR_line_MHz": 46.7}, "Zn": {"Vzz_1e21_V_per_m2": 4.6, "asymmetry": 0.66, "Vzz_axis": "towards a neighbouring Pd", "isotope": "67Zn", "quadrupole_coupling_size_MHz": 13.6, "highest_NQR_line_MHz": 3.8}}}, "structure": {"cell": {"a": 10.754, "b": 4.27, "c": 8.593, "beta": 114.99}, "sites": [["Y", "2a", 0, 0, 0], ["Y", "4i", 0.359, 0, 0.3069], ["Pd", "4i", 0.0837, 0, 0.4143], ["Pd", "4i", 0.2865, 0, 0.9306], ["Zn", "4i", 0.3409, 0, 0.673]], "relaxed_in": "r²SCAN", "starting_structure": "a calculated one from the Alexandria database"}, "ground_state": {"method": "r²SCAN", "program": "our DFT code", "energy_above_hull_meV_per_atom": 46, "magnetic_order": "none"}, "notes_on_the_results": {"notes": ["The gradient at Pd1 and Pd2 is what is left of large parts that cancel. In our repeats of gradients over 0.3 × 10²¹ V/m² that passed our other checks, our DFT code's and VASP's sizes differed by over a quarter at 3 of 36 sites of Pd and 12 of 55 of Pt.", "At Y1, Y2, Pd1 and Pd2, a coarser mesh of k-points may change the gradient by up to a quarter, or by 0.04 × 10²¹ V/m² where it is small.", "Where the asymmetry is near 1, Vzz's sign and axis say little."]}, "run_times": {"this_property": ["Our DFT code, r²SCAN single point with electric field gradients, 2 runs (9 atoms): 11 s (1,152 k-points) and 45 s (2,304 k-points) on 16 vCPUs (AMD EPYC)."]}}